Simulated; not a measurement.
{"formula": "Ca4Al6O12(SO4)", "space_group": "I-4", "property": "elastic stiffness", "method": {"name": "r²SCAN, from the stresses under strains of about 1% with the atoms relaxed, at 0 K", "program": "dft", "known_error": "In our tests of r²SCAN on semiconductors and insulators without moments, the bulk modulus was typically 6% from the measured one (167 crystals), and the shear modulus 4%, mostly too high (57)."}, "notes": ["The constants are the independent ones, in Voigt's notation, with x along a and y in the plane of a and b.", "The first three moduli are a polycrystal's, as Hill's means of Reuss's and Voigt's bounds, and they give the sound speeds and the Debye temperature. The hydrostatic bulk modulus is a single crystal's, in the limit of zero pressure. The minimum conductivity is Cahill's estimate of what vibrations alone would carry in the same solid fully disordered, at high temperature, and isn't the crystal's.", "An elastically stable crystal can still have unstable vibrations.", "The remaining notes are on the crystal's structure and ground state.", "The gap in r²SCAN is typically 20 to 30% too narrow, by our tests."], "values": {"bulk_modulus_GPa": 76.3, "shear_modulus_GPa": 34.3, "young_modulus_GPa": 89.5, "poisson_ratio": 0.3, "elastically_stable": true, "elastic_constants_GPa": {"C11": 108, "C12": 57.2, "C13": 61.8, "C33": 109, "C44": 43.8, "C66": 43.3, "C16": -0.7}, "density_g_per_cm3": 2.55, "hydrostatic_bulk_modulus_GPa": 76.3, "bulk_modulus_bounds_GPa": [76.3, 76.3], "shear_modulus_bounds_GPa": [32.8, 35.8], "universal_anisotropy_index": 0.45, "bulk_over_shear_modulus": 2.22, "young_moduli_along_x_y_z_GPa": [66.4, 66.4, 62.3], "linear_compressibilities_along_x_y_z_per_TPa": [4.53, 4.53, 4.06], "longitudinal_sound_speed_km_per_s": 6.91, "transverse_sound_speed_km_per_s": 3.66, "mean_sound_speed_km_per_s": 4.1, "debye_temperature_K": 498, "minimum_lattice_thermal_conductivity_W_per_m_K": 1.3}, "measured": ["Measured on Ca4Al6(SO4)O12 (ye'elimite, I4132): density 2.61 g/cm³ (from unit cell, X-ray).", "Measured on Ca4Al6SO16 (cubic): density 2.61 g/cm³.", "Measured on Ca4Al6O12(SO4) (cubic, distorted sodalite type, I4132): density 2607 kg/m³, or 2.607 g/cm³ (X-ray)."], "structure": {"cell": {"a": 9.232, "c": 9.31}, "sites": [["Ca", "8g", 0.2032, 0.2689, 0.0317], ["Al", "2a", 0, 0, 0], ["Al", "2b", 0, 0, 0.5], ["Al", "8g", 0.0131, 0.2489, 0.7458], ["S", "2c", 0, 0.5, 0.25], ["O", "8g", 0.0156, 0.3697, 0.1585], ["O", "8g", 0.0283, 0.841, 0.9057], ["O", "8g", 0.0701, 0.1474, 0.5978], ["O", "8g", 0.1477, 0.663, 0.7008]], "relaxed_in": "r²SCAN", "starting_structure": "a calculated one from the Alexandria database"}, "ground_state": {"method": "r²SCAN", "program": "dft", "energy_above_hull_meV_per_atom": 18, "magnetic_order": "none"}, "notes_on_the_results": {"notes": ["The remaining notes are on the crystal's structure and ground state.", "Another structure of this formula, one from the Materials Project in space group Aem2, lies 8 meV per atom below the crystal."]}, "run_times": {"this_property": ["r²SCAN relaxation in a fixed cell for the elastic constants, 5 runs (27 atoms, 4×4×4 k-mesh): from 22 s (4 steps) to 56 s (6 steps) on 16 vCPUs (AMD EPYC), summing to 3.2 min."]}}